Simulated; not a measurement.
{"title": "Electromigration: the electrons' wind on dissolved Ti as it jumps into a vacancy of Nb", "method": "Plane-wave PAW DFT, at 570 eV with a Fermi–Dirac smearing of 0.1 eV and no spin–orbit coupling, in a cell of 64 sites at the cold lattice. r²SCAN relaxed this named jump's ends, from shaken starts, and its path, by a nudged elastic band of five images, and searched its start and top for lower electronic states. Other routes through the crystal weren't searched here. On a spline through that band, and with no further relaxation, 9 images (half of them by symmetry) gave self-consistent Hamiltonians on 5×5×5 k-points, which the program projected on s, p and d orbitals on 2×2×2. The highest energy is that of a parabola through the top three. The wind is from our own script, and not from that program. It sets each Hamiltonian into the infinite crystal, solves for the scattered waves at the Fermi level (broadened by 0.06 eV) to all orders, fills them as a current would with one relaxation time for all, and sums their work on the atom and its yielding neighbours. Between images it interpolates the Hamiltonians by a cubic, and takes more points of that wherever the force peaks. PBEsol, RPBE and LAK take the same path, scaled to each one's own volume of the crystal, and start from the same spin state. This is a jump in the bulk, whereas atoms in a thin line mostly move along its boundaries and faces. LAK's energies aren't given.", "our tests": "From cells of 64 sites to ones of 108 or 125, r²SCAN's K changed by 1 to 11% for the own atoms of Al, Cu and Mo, by 9 µΩ·cm (over half of a value near zero) for Rh's, and by 40% for Ni in NiAl. From about 100 sites to twice as many, it changed by 7% for that jump and by 4% for one of Al in CuAl2. Twice as many images changed it by 2% or less for Mn in Cu and Nb in Al3Nb, by 3 and 12 µΩ·cm (17% and nearly all, of values near zero) for Ir in IrAl and Rh in RhSi, and by 6 to 48% for Co in Cu, Rh, Ir, W and Co2Si, whose electronic state seems to switch on the way. A band of 11 images changed it by at most 5% in five crooked jumps, and twice the broadening raised Mo's by 11%. On unrelaxed jumps in PBEsol, a rough second route through the program's own linear response gave the force at the top within about 15% in Cu and Al and 35% in Mo. The single relaxation time is untested, and matters most where electrons and holes nearly cancel.", "lab check": "This method missed its lab check. Against 14 firmly measured effective charges times resistivities, nearly all in noble or simple metals, the main method had the wrong sign in 1 (sodium, whose cold cell distorted), and erred by a factor of 1.7 on average, with a wrong sign counted as tenfold. Against 14 less certain ones it had the wrong sign in 4, and the factor was 3.3. In transition metals its sign was wrong in 3 of 4. Most measurements include the direct force, and laboratories differ severalfold. We found none for Ru, Mo, Rh, Ir, W or a compound.", "host": {"formula": "Nb", "structure": "bcc", "space group": "Im-3m (229)", "a, b and c in r²SCAN, Å": [3.304, 3.304, 3.304]}, "jump": {"sites": "from the Nb site to another", "length, Å": 2.86, "in units of a, b and c": [0.5, 0.5, 0.5]}, "result": {"about": "K is the current's work over the whole jump, divided by the jump's length, the charge e and the current density. It's negative where the atom is pushed along the electrons' flow, towards the anode, and K over the metal's resistivity is the wind's part of this jump's effective charge Z*. The field's direct force isn't in it. An element's measured Z* combines all the jumps that carry it through the crystal, and a solute's also has the flow of vacancies around it.", "the wind's coefficient K, in µΩ·cm, for a current along the jump": {"r²SCAN": 66, "PBEsol": 62, "RPBE": 67, "LAK": 71}, "K with the Fermi level 0.05 eV lower and higher, in r²SCAN": [63, 68], "direction": "As calculated, with the current along the jump, the wind pushes it against the electrons' flow in each method, and their range is 14% of their mean. K's real sign may be the opposite, since this method often had the wrong sign against the few, uncertain measurements in transition metals.", "the size of its mean force at 10 MA/cm², in r²SCAN, eV/µm": 0.066, "the highest energy over the start, with no current, eV": {"r²SCAN": 0.61, "PBEsol": 0.52, "RPBE": 0.52}, "rates": {"about": "The common logarithm of (kT/h) exp(−E/kT), per second, for this jump once the vacancy is there, with the highest energy as E. The prefactor is assumed, so it may be a power of ten or two off. In our tests, larger cells changed such barriers by up to 7%, or by up to about 2.5 powers of ten at 105 °C.", "105 °C": {"r²SCAN": 4.8, "PBEsol": 6.0, "RPBE": 6.0}, "400 °C": {"r²SCAN": 8.6, "PBEsol": 9.3, "RPBE": 9.3}}}, "along the path, in r²SCAN": {"the atom's progress along the jump at each image, Å": [0.18, 0.45, 0.75, 1.09, 1.43, 1.77, 2.11, 2.42, 2.69], "energy at each image, eV": [0.0, 0.06, 0.23, 0.48, 0.61, 0.48, 0.23, 0.06, 0.0], "K in each stretch between images, µΩ·cm": [43, 41, 86, 122, 122, 86, 41, 43], "its nearest atoms in r²SCAN, Å": {"at the start": ["3 Nb at 2.87", "3 Nb at 2.91", "1 Nb at 3.02", "3 Nb at 3.09", "2 Nb at 3.37", "1 Nb at 3.38"], "at the top": ["6 Nb at 2.81"]}, "the whole defect's resistivity, µΩ·cm per at.%": {"by our script, with Ziman's formula, along the jump": {"at the start": 7.17, "at the middle image": 8.09}, "at the start, as a mean over directions": {"by that formula": 7.42, "by the program's own solver, in r²SCAN": 6.97}}}, "series": ["The electrons' wind on dissolved Ti in conductors for wiring", "The electrons' wind on atoms that jump 2.86 Å into a vacancy of Nb"], "structures, in r²SCAN": {"crystal": {"primitive vectors, Å": [[-1.6522, 1.6522, 1.6522], [1.6522, -1.6522, 1.6522], [1.6522, 1.6522, -1.6522]], "atoms, Å": ["Nb 0 0 0"], "supercell, in primitive vectors": [[4, 0, 0], [0, 4, 0], [0, 0, 4]]}, "the jump's two sites, Å": [[0.0, 0.0, 0.0], [1.6522, 1.6522, 1.6522]], "the atom and its nearest at the start, from its first site": ["Ti 0.101 0.102 0.104", "Nb 1.655 -1.74 1.654", "Nb -1.745 1.654 1.654", "Nb 1.654 1.654 -1.743", "Nb -1.639 -1.638 1.66", "Nb -1.639 1.655 -1.641", "Nb 1.658 -1.638 -1.64", "Nb -1.64 -1.641 -1.64", "Nb 0.084 3.188 0.085", "Nb 0.082 0.082 3.19", "Nb 3.189 0.086 0.088", "Nb -3.268 -0.004 -0.006", "Nb -0.001 -3.269 -0.003", "Nb -0.005 -0.004 -3.271", "Nb 0.069 3.222 3.222", "Nb 3.225 0.068 3.226", "Nb 3.226 3.226 0.07"], "the atom and its nearest at the top, from its first site": ["Ti 0.826 0.826 0.826", "Nb 1.661 -1.721 1.66", "Nb -1.722 1.661 1.659", "Nb 3.374 -0.009 -0.007", "Nb -0.008 3.374 -0.008", "Nb -0.008 -0.008 3.377", "Nb 1.66 1.66 -1.724", "Nb 3.212 3.211 0.035", "Nb 0.033 3.21 3.213", "Nb -1.56 -1.559 1.618", "Nb 1.619 -1.558 -1.56", "Nb 3.212 0.032 3.213", "Nb -1.56 1.62 -1.561", "Nb 3.228 3.228 3.221", "Nb -1.576 -1.575 -1.569", "Nb 1.625 4.963 1.627", "Nb 0.027 -3.311 0.025", "Nb 1.629 1.628 4.964", "Nb -3.313 0.027 0.025", "Nb 0.023 0.025 -3.312", "Nb 4.966 1.625 1.627"]}, "run_times": ["r²SCAN relaxation of the perfect crystal (1 atoms): 4 s on 8 vCPUs (AMD EPYC).", "r²SCAN relaxations and nudged elastic band in the DFT code (63 atoms): 5,060 s on 16 vCPUs (Intel Xeon).", "r²SCAN single points along a jump, with their models in local orbitals, in the DFT code (63 atoms): 982 s on 16 vCPUs (Intel Xeon 6975P-C).", "PBEsol stresses of the perfect crystal, for its volume, in the DFT code (1 atoms): 7 s on 8 vCPUs (AMD EPYC).", "PBEsol single points along a jump, with their models in local orbitals, in the DFT code (63 atoms): 525 s on 16 vCPUs (AMD EPYC).", "RPBE stresses of the perfect crystal, for its volume, in the DFT code (1 atoms): 7 s on 8 vCPUs (AMD EPYC).", "RPBE single points along a jump, with their models in local orbitals, in the DFT code (63 atoms): 528 s on 16 vCPUs (AMD EPYC).", "LAK stresses of the perfect crystal, for its volume, in the DFT code (1 atoms): 10 s on 8 vCPUs (AMD EPYC).", "LAK single points along a jump, with their models in local orbitals, in the DFT code (63 atoms): 1,037 s on 16 vCPUs (Intel Xeon 6975P-C).", "r²SCAN residual resistivity in the DFT code (63 atoms): 159 s on 16 vCPUs (Intel Xeon 6975P-C)."]}